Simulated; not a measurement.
{"formula": "FrIrO3", "space_group": "P6_3/mmc", "property": "band gap", "method": {"name": "HSE06, without phonons or spin–orbit coupling, but for the values that name the coupling", "program": "dft", "known_error": "In our tests HSE06 closed several narrow gaps, of up to 0.3 eV, and an optical one of 0.75 eV. A zero can also be false where the real crystal has a lower symmetry."}, "notes": ["The calculation keeps the crystal's symmetry, so it could miss a gap that needs orbitals or charges to order, or atoms to pair.", "The remaining notes are on the crystal's structure and ground state.", "Nearly all the compounds of Fr from which the hull is built are copies of like elements' compounds, so a missing competing phase is likelier than usual."], "structure": {"cell": {"a": 6.533, "c": 5.125}, "sites": [["Fr", "2c", "1/3", "2/3", 0.25], ["Ir", "2a", 0, 0, 0], ["O", "6h", 0.8673, 0.7346, 0.25]], "relaxed_in": "r²SCAN", "starting_structure": "a guess, made by putting other elements into another crystal's structure, with its cell estimated from like compounds, by learned potentials and a fit to DFT's volumes"}, "values": {"band_gap_eV": 0.0, "band_gap_with_spin_orbit_eV": 0.0}, "ground_state": {"method": "r²SCAN", "program": "dft", "energy_above_hull_meV_per_atom": 0, "band_gap_eV": 0.0, "band_gap_with_spin_orbit_eV": 0.0, "magnetic_order": "none"}, "notes_on_the_results": {"notes": ["When HSE06 is made self-consistent with spin–orbit coupling, there is still no gap."]}, "run_times": {"this_property": ["HSE06 single point with band energies (10 atoms, 96 k-points, bands at 5 k-points): 36 s on 16 vCPUs (AMD EPYC).", "HSE06 single point (10 atoms, 96 k-points): 21 s on 16 vCPUs (Intel Xeon).", "r²SCAN+SOC single point with band energies (10 atoms, 175 k-points, with a search for the band edges over many further k-points): 2.0 min on 16 vCPUs (Intel Xeon).", "HSE06+SOC single point with band energies (10 atoms, 96 k-points, bands at 2 k-points): 97 min on 32 vCPUs (AMD EPYC).", "Together these used 53 vCPU-hours."]}}